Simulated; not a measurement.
{"formula": "ScVIr2Sb2", "space_group": "Pmn2_1", "property": "band gap under pressure", "method": {"name": "r²SCAN, from cells of slightly less and more volume with the shape and atoms relaxed, at 0 K", "program": "dft", "known_error": "In our tests of r²SCAN on nine mostly stiff crystals without moments, the gap's dE/d ln V was on average 1.0 eV from the measured one and its dE/dP 7 meV per GPa, though a soft crystal's error per GPa can be many times that."}, "notes": ["The slopes leave out spin–orbit coupling, which can change them."], "caution": "Some of these results are doubtful; see the notes after them.", "structure": {"cell": {"a": 4.385, "b": 8.698, "c": 6.157}, "sites": [["Sc", "2a", 0, 0.1258, 0], ["V", "2a", 0, 0.6212, 0.0227], ["Ir", "2a", 0, 0.3887, 0.2795], ["Ir", "2a", 0, 0.8547, 0.2392], ["Sb", "2a", 0, 0.1217, 0.4952], ["Sb", "2a", 0, 0.6285, 0.531]], "relaxed_in": "r²SCAN", "starting_structure": "a calculated one from the Open Quantum Materials Database"}, "values": {"gap_slope_with_pressure_meV_per_GPa": -1.2, "gap_slope_with_log_volume_eV": 0.19, "least_direct_gap_slope_with_log_volume_eV": 0.04, "hydrostatic_bulk_modulus_GPa": 157}, "ground_state": {"method": "r²SCAN", "program": "dft", "energy_above_hull_meV_per_atom": 0, "band_gap_eV": 0.36, "band_gap_with_spin_orbit_eV": 0.31, "magnetic_order": "none"}, "notes_on_the_results": {"notes": ["With 1% less and more volume (steps of 0.01 in ln V), and the shape and atoms relaxed, the pressure changes by +1.61 and −1.53 GPa, which is a bulk modulus of 157 GPa. Each 1% of volume changes a by 0.32%, b by 0.34% and c by 0.34%.", "The r²SCAN gap changes by −2 meV when squeezed and by +2 meV when stretched, so dE/d ln V is 0.19 eV and dE/dP is −1.2 meV per GPa.", "The least direct gap changes by 0 meV when squeezed and by +1 meV when stretched, so its dE/d ln V is 0.04 eV and its dE/dP is −0.3 meV per GPa.", "A slope of under 1 eV in the volume is within the method's error, so even its sign is unsure.", "The remaining notes are on the crystal's structure and ground state.", "In r²SCAN, a gap as narrow as this crystal's is often half the real one, or less."]}, "run_times": {"this_property": ["r²SCAN relaxation in a fixed cell, 6 runs (12 atoms, 180 k-points): from 18 s (1 step) to 40 s (4 steps) on 16 vCPUs, summing to 2.6 min.", "r²SCAN single point with band energies, 3 runs (12 atoms, 96 k-points): from 48 s (bands at 37 k-points) to 54 s (bands at 55 k-points) on 4 vCPUs (Intel Xeon), summing to 2.6 min.", "Together these used 52 vCPU-minutes."]}}